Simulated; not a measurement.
{"formula": "CdI2", "space_group": "P3m1", "property": "relaxed structure and formation energy", "method": {"name": "r²SCAN+rVV10", "program": "our DFT code", "known_error": "On layered crystals in our tests, it missed measured formation enthalpies by 0.08 eV per atom and volumes by 1.9% on average. Its competing phases and elements may have used any of our builds. Put on one zero, their energies agreed within 0.13 meV per atom in nine of ten, but about one magnetic run in fifty ended in another state."}, "notes": ["A learned potential took the relaxation's first steps, and DFT finished it. No distortion of lower symmetry was looked for, except any that an order of spins or orbitals brings, so the crystal may be unstable against one.", "The values with spin–orbit coupling rest on a further run, with no atom moved. All the others leave it out. In our tests on six compounds, our DFT code and VASP differed by 0.01 eV per atom on average in the coupling's effect on the formation energy.", "The hull is built from a list of measured and predicted phases of these elements, in the same method. Most of those were relaxed by a learned potential and then loosely by DFT, which in a few left the potential's cell as it was.", "A label such as Cd1 counts that element's sites, in the structure's order.", "The formation energy is relative to hcp Cd and solid I₂.", "The gap of a halide in r²SCAN+rVV10 is typically 25 to 35% too narrow, by our tests.", "With spin–orbit coupling a gap in r²SCAN+rVV10 is usually too narrow, so it needn't be nearer the real one than the gap without."], "values": {"formation_energy_eV_per_atom": -0.71, "energy_above_hull_meV_per_atom": 0, "cohesive_energy_eV_per_atom": 2.12, "band_gap_eV": 2.67, "gap_is_direct": false, "least_direct_gap_eV": 2.86, "density_g_per_cm3": 5.65, "volume_Å3_per_atom": 35.9, "magnetic_order": "none", "formation_energy_with_spin_orbit_eV_per_atom": -0.696, "band_gap_with_spin_orbit_eV": 2.37, "least_direct_gap_with_spin_orbit_eV": 2.65, "dimensions_of_bonding": 2, "is_polar": true, "nearest_neighbours_Å": {"Cd–I": 2.99}, "neighbours": {"Cd1, Cd2 and Cd3": "6 I at 2.99 to 3.00 Å [CdI₆ octahedron]", "I1, I2, I3, I4, I5 and I6": "3 Cd at 2.99 to 3.00 Å"}, "lowest_mixture_of_other_formulas": [{"formula": "Cd13I28", "space_group": "P3m1", "share_of_atoms": 0.911, "formation_energy_eV_per_atom": -0.645, "structure_is_from": "the Materials Project"}, {"formula": "CdI", "space_group": "P-3m1", "share_of_atoms": 0.089, "formation_energy_eV_per_atom": -0.476, "structure_is_from": "Alexandria"}], "energy_above_that_mixture_meV_per_atom": -80}, "measured": ["Measured on CdI2 (phase not stated): band gap 3.48 eV.", "Measured on CdI2 (phase not stated): cohesive energy 1.82 eV per atom (heats of formation).", "Measured on CdI2 (phase not stated): cohesive energy 1.77 eV per atom.", "Measured on CdI2 (hexagonal): density 5.64 g/cm³ (298 K).", "Measured on CdI2 (phase not stated): density 5.7 g/cm³ (298 K).", "Measured on CdI2 (α (C6), P-3m1): density 5.67 g/cm³.", "Measured on CdI2 (phase not stated): formation enthalpy -0.703 eV/atom (298 K).", "Measured on CdI2 (CdI2 type, P-3m1): formation enthalpy -203 kJ/mol.", "Measured on CdI2 (hexagonal): formation enthalpy -203.3 kJ/mol (298 K).", "Measured on CdI2 (P63mc): smallest direct gap 3.8 eV (at an unstated temperature, by optical reflectivity, on a single crystal).", "Measured on CdI2 (R-3m): volume 35.47 Å³/atom (diffraction)."], "structure": {"cell": {"a": 4.247, "c": 20.684}, "sites": [["Cd", "1a", 0, 0, 0], ["Cd", "1a", 0, 0, 0.3334], ["Cd", "1b", "1/3", "2/3", 0.6666], ["I", "1a", 0, 0, 0.5835], ["I", "1b", "1/3", "2/3", 0.2503], ["I", "1b", "1/3", "2/3", 0.9169], ["I", "1c", "2/3", "1/3", 0.0832], ["I", "1c", "2/3", "1/3", 0.4165], ["I", "1c", "2/3", "1/3", 0.7498]], "relaxed_in": "r²SCAN+rVV10", "before_relaxation": {"source": "a calculated one from the Materials Project", "space_group": "P3m1", "cell": {"a": 4.285, "c": 21.484}, "sites": [["Cd", "1a", 0, 0, 0], ["Cd", "1a", 0, 0, 0.3334], ["Cd", "1b", "1/3", "2/3", 0.6659], ["I", "1a", 0, 0, 0.5858], ["I", "1b", "1/3", "2/3", 0.2532], ["I", "1b", "1/3", "2/3", 0.9199], ["I", "1c", "2/3", "1/3", 0.0803], ["I", "1c", "2/3", "1/3", 0.4138], ["I", "1c", "2/3", "1/3", 0.746]]}}, "notes_on_the_results": {"notes": ["Through its 6 I, each Cd shares edges with 6 Cd.", "The strongest bonds, judged by their lengths, form layers, and the shortest contact between those is I–I at 4.24 Å.", "Another structure of this formula, one from the Materials Project in space group P6_3mc, is level with the crystal, and has nearly the same volume.", "No moments survive from a start with parallel spins.", "The band gap is indirect, from a point near k = (0, 0.13, 0.17) to L. The least direct gap lies at a point near k = (0.49, 0, 0.25). Here k is in the reciprocal axes of the conventional cell."]}, "run_times": {"relaxation_and_ground_state": ["The learned potential PET-MAD, first guess at the structure, which DFT may not use (9 atoms): 10 s on 4 vCPUs (AMD EPYC).", "Our DFT code, r²SCAN+rVV10 single point, 2 runs (9 atoms): 11 s (25 k-points) and 14 s (36 k-points, spin-polarised) on 4 vCPUs (AMD EPYC).", "Our DFT code, r²SCAN+rVV10 relaxation (9 atoms, 36 k-points, 6 steps): 18 s on 4 vCPUs (AMD EPYC).", "Our DFT code, r²SCAN+rVV10 relaxation (9 atoms, 162 k-points, 2 steps): 10 s on 16 vCPUs (AMD EPYC).", "Our DFT code, r²SCAN+rVV10 single point with band energies, 3 runs (9 atoms, 36 k-points): from 16 s (bands at 30 k-points) to 24 s (bands at 22 k-points) on 4 vCPUs (AMD EPYC), summing to 60 s.", "Our DFT code, r²SCAN+rVV10+SOC single point with band energies, 2 runs (9 atoms, 25 k-points): 13 s (bands at 10 k-points) and 13 s (with a search for the band edges over many further k-points) on 16 vCPUs (AMD EPYC).", "Together these used 17 vCPU-minutes."]}}